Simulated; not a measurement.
{"formula": "Ag2Mn2TaS6", "space_group": "C2/m", "property": "lattice thermal conductivity", "of": {"temperature_K": 300}, "method": {"name": "harmonic phonons by finite displacements in r²SCAN", "program": "Our DFT code for the forces and phonopy 4.13 for the interpolation, with our own scripts for the force constants and sums", "known_error": "In our tests of r²SCAN, 11 of 136 crystals with a measured structure had an imaginary mode, and in 7 crystals whose lowest mode was at 20i to 73i cm⁻¹, VASP's lay within 9 cm⁻¹ of it."}, "notes": ["The electrons are smeared by 0.15 eV, which weakens any anomaly that comes from the Fermi surface.", "The k-points can move a metal's low modes far: in our tests a denser mesh raised one by half in one metal, and made a large imaginary one real in another.", "Wavevectors q are in the reciprocal axes of the conventional cell. After ≡ comes the shortest equivalent one.", "The values leave out spin–orbit coupling.", "The remaining notes are on the crystal's structure and ground state.", "Without a U, r²SCAN can turn an insulating sulfide or selenide with moments into a metal, as r²SCAN did GaV₄S₈ in our tests, though most such metals had no gap in HSE06 either.", "r²SCAN can give a metal moments that are too large, or that the real one lacks, and can choose the wrong order."], "caution": "Some of these results are doubtful; see the notes after them.", "structure": {"cell": {"a": 6.096, "b": 10.922, "c": 6.33, "beta": 89.91}, "sites": [["Ag", "4g", 0, 0.3354, 0], ["Mn", "4h", 0, 0.3336, 0.5], ["Ta", "2c", 0, 0, 0.5], ["S", "4i", 0.3195, 0, 0.7256], ["S", "8j", 0.1692, 0.1616, 0.2811]], "relaxed_in": "r²SCAN", "starting_structure": "a calculated one from the Alexandria database"}, "values": {"conductivity_W_per_m_K": null}, "ground_state": {"method": "r²SCAN", "program": "our DFT code", "energy_above_hull_meV_per_atom": 61, "magnetic_order": "antiferromagnetic"}, "notes_on_the_results": {"notes": ["No conductivity was calculated, since the Boltzmann equation needs every phonon to be real.", "The imaginary modes weren't calculated again with more k-points, although too few can make one where the bands are steep.", "There are imaginary modes at 6 of the 6 wavevectors that were calculated. The lowest calculated mode is 69i cm⁻¹ at q = (1, 0, 1/2) ≡ (0, 1, 1/2). It has 58% of its kinetic energy on Ta and 38% on S. Ta moves furthest. So in r²SCAN the crystal would distort at 0 K, but that functional can invent such a mode in a magnetic metal. In our test it gave a stable ferromagnet (hcp Co) a mode of about 250i cm⁻¹ in two codes, where PBEsol has a real one at 266 cm⁻¹.", "The remaining notes are on the crystal's structure and ground state.", "The crystal's relaxation moved far from the starting structure."]}, "run_times": {"this_property": ["Our DFT code, r²SCAN single point, 90 runs (spin-polarised): from 64 s (22 atoms, 144 k-points) to 9.0 min (44 atoms, 72 k-points) on 16 vCPUs, summing to 5.6 h.", "phonopy, phonon spectrum and thermal properties from given force constants (11 atoms): 3 s on 4 vCPUs (AMD EPYC).", "phonopy, phonon density of states from given force constants (11 atoms): 3 s on 4 vCPUs (AMD EPYC).", "Together these used 89 vCPU-hours."]}}